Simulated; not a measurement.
{"formula": "Ca2Ta2O7", "space_group": "C2/m", "property": "point defect", "of": {"defect": "interstitial H"}, "method": {"name": "r²SCAN supercell at one k-point, searched from several starting structures in PBEsol, corrected for its size, and set against HSE06's band edges", "program": "VASP 6.6.1, with our DFT code for the band edges and the permittivity, and pydefect 0.10.1 for the correction", "known_error": "Hydrogen's levels were 0.07 eV from measured ones on average in eight semiconductors, though in wide gaps it came out deep where a shallow state is also seen; formation energies were 0.5 eV off for Schottky and Frenkel pairs, nearly all in halides, and a like calculation of neutral oxygen vacancies was 0.8 eV off."}, "notes": ["Charges from +1 to −1 were calculated, in a supercell of 66 atoms whose images lie 9.7 Å apart. There, at one mean-value k-point, away from Γ, VASP relaxed ten defect structures with PBEsol, and then, with r²SCAN, the best at each charge that the defect held. A relaxation stops, often at its first step in the second functional, once it is predicted to gain under 4 meV more in the first or 8 meV in the second, and that gain is counted. One that runs out of steps may have up to 50 meV left. The size correction (after Kumagai and Oba) uses a static permittivity of 6.7 to 14.2 by axis.", "Only its likeliest places were calculated, so a lower one may have been missed. Only the nearest neighbours are listed, so longer bonds may be left out. In such a compound of Ta, HSE06's gap may be too wide as well as too narrow, and the levels' depths err with it. The edges' error also passes into the formation energies of charged states, and of those with a shallow or localised carrier.", "The remaining notes are on the crystal's structure and ground state.", "In a wide-gap oxide of Ti, V, Nb, Ta, Mo or W, the gap in r²SCAN is typically 0 to 15% below the measured edge of absorption, by our tests."], "caution": "The crystal's structure or ground state is in some doubt; see the notes after the results.", "values": {"host_band_gap_eV": 6.25, "stable_charges": [1, -1], "transition_levels": [{"charges": "+1/-1", "above_valence_band_eV": 4.23, "below_conduction_band_eV": 2.02}], "formation_energy_with_fermi_level_at_valence_band_top_eV": {"+1": -2.26, "0": 2.52, "-1": 6.2}, "formation_energy_with_fermi_level_in_mid_gap_eV": 0.87, "growth_for_these_energies": {"favours_the_defect": "most", "chemical_potentials_from_elements_at_0_K_eV": {"H": -0.71}, "in_equilibrium_with": ["H₂ gas at 1000 K and 1 bar"]}}, "structure": {"cell": {"a": 6.709, "b": 9.698, "c": 5.514, "beta": 100.68}, "sites": [["Ca", "4g", 0, 0.3122, 0], ["Ta", "4i", 0.255, 0, 0.3906], ["O", "2c", 0, 0, 0.5], ["O", "4i", 0.4345, 0, 0.707], ["O", "8j", 0.2265, 0.1588, 0.2055]], "relaxed_in": "r²SCAN", "starting_structure": "a calculated one from the Alexandria database"}, "ground_state": {"method": "r²SCAN", "program": "our DFT code", "energy_above_hull_meV_per_atom": 58, "magnetic_order": "none"}, "notes_on_the_results": {"notes": ["Aligned by the mean electrostatic potential, HSE06's valence-band top lies 0.72 eV below r²SCAN's, and its conduction-band bottom 0.41 eV above r²SCAN's, whose gap is 5.12 eV with the supercell's settings. These values leave out spin–orbit coupling, which narrows the ground state's gap by 0.05 eV. Unless it is said below, a deep level stays put while those edges move, so its depth changes by that edge's shift.", "The level (+1/−1) takes more than one electron at once (negative U), and there the charge 0 lies 0.54 eV higher.", "At a charge of +1, it has 1 O at 1.01 Å. At a charge of −1, it has 1 Ta at 1.93 Å, and one O atom has moved 0.8 Å away from it.", "H₂ is taken as no richer than at 1000 K and 1 bar, and all else is at 0 K. Steam and hydrogen's other gaseous compounds are counted only as solids at 0 K, so in a crystal that hydrogen reduces easily the true formation energy is higher. With the Fermi level less than 2.26 eV above the valence-band top, or less than 0.05 eV below the conduction-band bottom, its energy is below zero, so it would form until it had pushed the Fermi level back.", "The remaining notes are on the crystal's structure and ground state.", "The crystal lies 58 meV per atom above another structure of this formula, one built by analogy with a form of Ca₂Nb₂O₇, in space group P2_1.", "Another structure of this formula, a measured one (COD 1001177) in space group Fd-3m, lies 42 meV per atom below the crystal."]}, "run_times": {"this_property": ["Our DFT code, r²SCAN single point (11 atoms, 60 k-points): 6 s on 4 vCPUs (AMD EPYC).", "Our DFT code, HSE06 single point with band energies (11 atoms, 30 k-points, bands at 7 k-points): 57 s on 16 vCPUs (AMD EPYC).", "Our DFT code, r²SCAN single point with band energies (11 atoms, 135 k-points, bands at 4 k-points): 7 s on 4 vCPUs (AMD EPYC).", "Our DFT code, r²SCAN DFPT Γ-point phonons, permittivity and Born charges with their ground state (11 atoms, 60 k-points, further k-points of its own for the field's response): 20 s on 16 vCPUs (AMD EPYC).", "pydefect, finite-size charge corrections, 10 runs: 2 to 3 s each on 4 vCPUs (AMD EPYC), summing to 29 s.", "Its runs, timed or not, include those on the perfect crystal, and any on an element, but not those behind its hull of competing phases."]}}